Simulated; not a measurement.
{"formula": "Co4B2S6O25", "space_group": "P-1", "property": "effective masses", "method": {"name": "r²SCAN+U without spin–orbit coupling or phonons, as the bare bands' conductivity masses, averaged over each edge's carriers at 300 K", "program": "The DFT code and BoltzTraP2 26.3.1"}, "notes": ["A carrier's mass is the harmonic mean over directions.", "The distance to the next band is the least at one k-point, among the states within 0.1 eV of the edge.", "A density-of-states mass is that of one band with both spins which would hold as many carriers.", "The moments are held in their order, which a real crystal may have lost at 300 K. Another order, even of nearly the same energy, can halve or double a heavy mass.", "Values are capped at 50 mₑ. A heavier mass is only rough, and the interpolation's noise can make it far too light.", "These masses can depend strongly on the U, and with the same U two codes differed by a quarter in one of our tests. Real carriers in such a crystal may hop as small polarons, which are left out.", "Coordinates of k are in the reciprocal axes of the conventional cell.", "The remaining notes are on the crystal's structure and ground state.", "The crystal's structure is within 0.1 Å of space group P-3.", "In our tests on oxides, the gap in r²SCAN with a U missed measured ones by 0.5 eV on average, and was about as often too wide as too narrow.", "r²SCAN+U can choose the wrong magnetic order, or give one to a crystal that really has none.", "With a U, an order of the d orbitals can distort a crystal far more than it really does."], "caution": "Some of these results are doubtful; see the notes after them.", "structure": {"cell": {"a": 7.583, "b": 7.963, "c": 8.014, "alpha": 60.22, "beta": 89.96, "gamma": 89.93}, "sites": [["Co", "2i", 0.0493, 0.6663, 0.6654], ["Co", "2i", 0.4459, 0.6665, 0.6652], ["B", "2i", 0.1779, 0.9993, 0.9997], ["S", "2i", 0.2514, 0.0421, 0.3087], ["S", "2i", 0.2514, 0.3081, 0.6486], ["S", "2i", 0.2511, 0.6458, 0.0411], ["O", "1a", 0, 0, 0], ["O", "2i", 0.0902, 0.5785, 0.1552], ["O", "2i", 0.0911, 0.1577, 0.2618], ["O", "2i", 0.0908, 0.2601, 0.5814], ["O", "2i", 0.2478, 0.5142, 0.6015], ["O", "2i", 0.248, 0.6001, 0.882], ["O", "2i", 0.2478, 0.8813, 0.5123], ["O", "2i", 0.2591, 0.1927, 0.8658], ["O", "2i", 0.2586, 0.8645, 0.9404], ["O", "2i", 0.2596, 0.9405, 0.1917], ["O", "2i", 0.4114, 0.155, 0.2712], ["O", "2i", 0.4123, 0.2693, 0.575], ["O", "2i", 0.4117, 0.5718, 0.1532]], "relaxed_in": "r²SCAN+U (U = 2.3 eV on Co)", "starting_structure": "a calculated one from the Open Quantum Materials Database"}, "values": {"electron_mass_mₑ": "over 50", "electron_masses_by_direction_mₑ": {"at 2° from c": "over 50", "at 2° from a": "over 50", "at 3° from the normal to the ac plane": "over 50"}, "electron_density_of_states_mass_mₑ": 19, "effective_density_of_conduction_states_at_300_K_per_cm3": 2e+21, "conduction_bottom_at": "zone-boundary point k = (0.5, 0, 0.5)", "distance_to_the_next_conduction_band_of_its_spin_eV": 0.03, "distance_to_the_conduction_bottom_of_the_other_spin_eV": 0.09, "hole_mass_mₑ": 17, "hole_masses_by_direction_mₑ": {"at 3° from b": 6.7, "at 3° from the normal to the ab plane": "over 50", "along a": "over 50"}, "hole_density_of_states_mass_mₑ": 9.1, "effective_density_of_valence_states_at_300_K_per_cm3": 6.9e+20, "valence_top_at": "zone-boundary point k = (0.5, 0, 0)", "distance_to_the_next_valence_band_of_its_spin_eV": 0.09, "distance_to_the_valence_top_of_the_other_spin_eV": 0.07}, "ground_state": {"method": "r²SCAN+U", "program": "dft", "energy_above_hull_meV_per_atom": 0, "magnetic_order": "ferrimagnetic"}, "notes_on_the_results": {"notes": ["Electrons, whose edge lies at the zone-boundary point k = (0.5, 0, 0.5): 320 mₑ at 2° from c, 440 at 2° from a and 750 at 3° from the normal to the ac plane, with a harmonic mean of 440. Their density-of-states mass, that of one band with both spins which would hold as many carriers as all their valleys do, is 18.7 mₑ. At the edge's own wavevector, the next band of its spin lies 0.04 eV higher. Among the states within 0.1 eV of the edge, that vertical distance falls to about 0.03 eV. The other spin's edge lies about 0.09 eV higher.", "Holes, whose edge lies at the zone-boundary point k = (0.5, 0, 0): 6.67 mₑ at 3° from b, 68 at 3° from the normal to the ab plane and 94 along a, with a harmonic mean of 17.1. Their density-of-states mass, that of one band with both spins which would hold as many carriers as all their valleys do, is 9.12 mₑ. At the edge's own wavevector, the next band of its spin lies 0.17 eV lower. Among the states within 0.1 eV of the edge, that vertical distance falls to about 0.09 eV. The other spin's edge lies about 0.07 eV lower.", "The remaining notes are on the crystal's structure and ground state.", "The crystal's relaxation began in space group P-3 with 37 atoms in the primitive cell, and didn't keep that symmetry.", "Its opposed Co moments are equal, as in an antiferromagnet, and it counts as ferrimagnetic only because no symmetry relates their sites."], "on_the_method": {"known_error": "We have no test on magnets or on bands as narrow as its electrons' and holes', whose masses depend strongly on the functional and the U, and whose real carriers often hop as small polarons."}}, "run_times": {"this_property": ["r²SCAN+U single point with band energies, 5 runs (37 atoms, 120 k-points, spin-polarised): from 40 s (bands at 1 k-point) to 2.4 min (bands at 320 k-points) on 16 vCPUs (AMD EPYC), summing to 7.6 min.", "BoltzTraP2, band interpolation and Boltzmann transport (37 atoms, 16 bands, 108 irreducible k-points): 6 s on 4 vCPUs (AMD EPYC).", "Together these used 2.0 vCPU-hours."]}}